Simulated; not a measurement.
{"formula": "ZnSbF5", "space_group": "P2_1/c", "property": "large polarons", "method": {"name": "r²SCAN, by Fröhlich's model and Feynman's solution of it, from the band masses, the Born charges and the vibrations at Γ", "program": "dft", "known_error": "In our tests on six simple semiconductors and halides, the electrons' coupling lay within 20% of the value that follows from measurements in five (listed by Devreese, arXiv:cond-mat/0004497) and was half of it in CuCl (whose measured phonon we took from memory), and holes, edges of d or f bands and compounds of Pb, Bi or Po weren't tested."}, "notes": ["Spin–orbit coupling is left out. Where an edge is made of the levels of Sb, other than s levels, it can change that carrier's mass severalfold, and the other values change with the mass.", "Masses are in electron masses, at the polar phonons' energy from each band edge, and α is the Fröhlich coupling. The model leaves out short-range forces, which can trap a carrier whatever its α.", "Here k is in the reciprocal vectors of the cell that is given.", "The remaining notes are on the crystal's structure and ground state.", "The gap of a halide in r²SCAN is typically 25 to 35% too narrow, by our tests."], "caution": "Some of these results are doubtful; see the notes after them.", "structure": {"cell": {"a": 5.619, "b": 9.998, "c": 8.173, "beta": 121.73}, "sites": [["Zn", "4e", 0.0369, 0.0218, 0.3116], ["Sb", "4e", 0.4487, 0.7246, 0.6708], ["F", "4e", 0.1335, 0.6063, 0.039], ["F", "4e", 0.1982, 0.6799, 0.3926], ["F", "4e", 0.2088, 0.5679, 0.6816], ["F", "4e", 0.3111, 0.0825, 0.8497], ["F", "4e", 0.3515, 0.1484, 0.442]], "relaxed_in": "r²SCAN", "starting_structure": "a calculated one from the Alexandria database"}, "values": {"electron_frohlich_coupling": 4.18, "electron_polaron_binding_meV": 222, "electron_polaron_mass_m_e": 2.3, "hole_frohlich_coupling": 8.38, "hole_polaron_binding_meV": null, "hole_polaron_mass_m_e": null, "mean_longitudinal_polar_phonon_meV": 50}, "ground_state": {"method": "r²SCAN", "program": "dft", "energy_above_hull_meV_per_atom": 35, "magnetic_order": "none"}, "notes_on_the_results": {"notes": ["ε∞ is 2.71 and ε₀ is 10.6, and 1/ε∞ − 1/ε₀, as a mean over directions, is 0.273. The longitudinal polar modes that screen most lie between 31 and 70 meV.", "Electrons, at the zone-boundary point k = (0.5, 0, 0): the conductivity mass is 0.82, and α uses ⟨√m⟩² = 0.83. Summed over the polar modes, α is 4.18, and with a mean phonon of 50 meV the length √(ħ/2mω) is 9.6 Å. The polaron is bound by 222 meV, and its mass is 2.3.", "Holes, at the zone-boundary point k = (0.5, 0, 0): the conductivity mass is 2.8, and α uses ⟨√m⟩² = 3.3. Summed over the polar modes, α is 8.38, and with a mean phonon of 50 meV the length √(ħ/2mω) is 4.8 Å. The polaron is bound by 516 meV, and its mass is 300. With the band's anisotropy, the coupling is taken to add to the polaron's mass as α = 9.92 would in a round band. By direction and band, the masses run from about 1.4 to 7.4 or more, so one mass stands for them only roughly. The polaron's binding and mass count as no value, since so strongly coupled a carrier may well trap itself and hop, which a large polaron's model doesn't describe. Another valley at Γ, 0.05 eV further from the gap, is left out.", "The remaining notes are on the crystal's structure and ground state.", "Learned potentials relaxed some other structures of this formula and put them higher, and DFT didn't calculate them, so one may still be lower."]}, "run_times": {"this_property": ["r²SCAN DFPT Γ-point phonons, permittivity and Born charges with their ground state (28 atoms, 24 k-points, further k-points of its own for the field's response): 2.4 min on 16 vCPUs (Intel Xeon).", "r²SCAN single point with band energies (28 atoms, 24 k-points, bands at 105 k-points): 45 s on 16 vCPUs (Intel Xeon).", "r²SCAN single point with band energies, 3 runs (28 atoms, 24 k-points): from 26 s (bands at 6 k-points) to 31 s (bands at 10 k-points) on 4 vCPUs (Intel Xeon), summing to 84 s.", "Together these used 56 vCPU-minutes."]}}